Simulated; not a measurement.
{"formula": "Au7In2Ge2", "space_group": "C2/m", "property": "electric field gradients and quadrupole couplings", "method": {"name": "r²SCAN", "program": "dft", "known_error": "These runs use's own PAW data, which differ from the ground state's."}, "notes": ["The gradients are for atoms at rest. Vzz is the tensor's principal value of largest size. A coupling is the size of eQVzz/h, for the isotope's tabulated quadrupole moment Q (Stone, IAEA, INDC(NDS)-0833, 2021). A site's number counts its element's sites in the structure's order.", "Spin–orbit coupling is left out, which can move the gradients at and beside Au and In. In our tests it moved some heavy elements' by next to nothing, and Bi's in Bi₂Se₃ by over half."], "caution": "Some of these results are doubtful; see the notes after them.", "values": {"sites": {"Au1": {"Vzz_1e21_V_per_m2": -16.6, "asymmetry": 0.44, "Vzz_axis": "along b", "isotope": "197Au", "quadrupole_coupling_size_MHz": 220, "highest_NQR_line_MHz": 113}, "Au2": {"Vzz_1e21_V_per_m2": -22.2, "asymmetry": 0.11, "Vzz_axis": "at 44° to its shortest bond (to Ge)", "isotope": "197Au", "quadrupole_coupling_size_MHz": 293, "highest_NQR_line_MHz": 147}, "Au3": {"Vzz_1e21_V_per_m2": -12.2, "asymmetry": 0.49, "Vzz_axis": "at 63° to its shortest bond (to Ge)", "isotope": "197Au", "quadrupole_coupling_size_MHz": 162, "highest_NQR_line_MHz": 83.9}, "In": {"Vzz_1e21_V_per_m2": -5.88, "asymmetry": 0.11, "isotope": "115In", "quadrupole_coupling_size_MHz": 110, "highest_NQR_line_MHz": 18.3}, "Ge": {"Vzz_1e21_V_per_m2": -8.28, "asymmetry": 0.22, "isotope": "73Ge", "quadrupole_coupling_size_MHz": 39.2, "highest_NQR_line_MHz": 6.51}}}, "structure": {"cell": {"a": 8.17, "b": 7.787, "c": 6.938, "beta": 100.66}, "sites": [["Au", "2a", 0, 0, 0], ["Au", "4i", 0.21, 0, 0.3825], ["Au", "8j", 0.1098, 0.3075, 0.85], ["In", "4i", 0.2999, 0, 0.7888], ["Ge", "4h", 0, 0.2049, 0.5]], "relaxed_in": "r²SCAN", "starting_structure": "a calculated one from the Alexandria database"}, "ground_state": {"method": "r²SCAN", "program": "dft", "energy_above_hull_meV_per_atom": 47, "magnetic_order": "none"}, "notes_on_the_results": {"notes": ["By Löwdin's projections in the DFT code, Au1's d orbitals hold 9.75 electrons, and dxy + dx²−y² − (dxz + dyz)/2 − dz² is +0.01, with z along the axis of Vzz; Au2's d orbitals hold 9.62 electrons, and dxy + dx²−y² − (dxz + dyz)/2 − dz² is +0.06, with z along the axis of Vzz; Au3's d orbitals hold 9.66 electrons, and dxy + dx²−y² − (dxz + dyz)/2 − dz² is −0.01, with z along the axis of Vzz. These counts move charge from anions to cations, so they compare only between sites with like neighbours, and to about 0.03 electron. A positive imbalance makes Vzz more positive, but uneven p orbitals, which aren't counted, often outweigh it.", "The gradient at Au1, Au2 and Au3 is less sure than the known error says. Those of linear gold(I) were 11 to 38% too small, and those of square-planar gold(III) up to 1.9 mm/s off, most of all where the measured one is near zero.", "At In and Ge, a coarser mesh of k-points may change the gradient by up to a quarter, or by 0.04 × 10²¹ V/m² where it is small."]}, "run_times": {"this_property": ["r²SCAN single point with electric field gradients (11 atoms, 847 k-points): 97 s on 16 vCPUs (Intel Xeon).", "r²SCAN single point with electric field gradients on a coarser k-mesh as a check (11 atoms, 405 k-points): 94 s on 4 vCPUs (Intel Xeon).", "r²SCAN single point (11 atoms, 405 k-points): 23 s on 16 vCPUs (AMD EPYC).", "Together these used 38 vCPU-minutes."]}}